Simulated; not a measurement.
{"formula": "Sc3MnGa2", "space_group": "Cmmm", "property": "Bader charges", "method": {"name": "r²SCAN, with Bader's analysis of the density", "program": "our DFT code", "known_error": "In our tests on over 100 crystals, our DFT code's and VASP's mean charges of an element differed by 0.01 e in the median, and by about 0.3 e at most, in perchlorates, where our DFT code's match a calculation with all the electrons."}, "notes": ["A Bader charge is not an oxidation state: in a salt it's usually smaller, and in an alloy it also counts how the atoms share the space.", "Our own script averages the atoms' charges, and gives any maximum of the density on a bond between two like atoms of a non-metal or metalloid to those atoms.", "Electrons between the atoms, as in an electride, count as an atom's unless the density has a maximum there.", "The remaining notes are on the crystal's structure and ground state.", "r²SCAN can give a metal moments that are too large, or that the real one lacks, and can choose the wrong order."], "structure": {"cell": {"a": 4.703, "b": 14.221, "c": 3.395}, "sites": [["Sc", "2a", 0, 0, 0], ["Sc", "4i", 0, 0.3293, 0], ["Mn", "2c", 0.5, 0, 0.5], ["Ga", "4j", 0, 0.1585, 0.5]], "relaxed_in": "r²SCAN", "starting_structure": "a calculated one from the Alexandria database"}, "values": {"mean_charges_e": {"Sc": 1.36, "Mn": -0.93, "Ga": -1.58}, "mean_basin_volumes_Å3": {"Sc": 12.4, "Mn": 23.2, "Ga": 26.5}}, "ground_state": {"method": "r²SCAN", "program": "our DFT code", "energy_above_hull_meV_per_atom": 66, "magnetic_order": "ferromagnetic"}, "run_times": {"this_property": ["Our DFT code, r²SCAN single point with Bader charges (6 atoms, 768 k-points, spin-polarised): 2.0 min on 4 vCPUs (Intel Xeon)."]}}